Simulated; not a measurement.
{"formula": "Ba8Pt3Ag", "space_group": "R-3m", "property": "magnetic ground state among collinear orders", "method": {"name": "r²SCAN+rVV10", "program": "dft", "known_error": "On metals with no moment on V to Ni or in an f shell in our tests, it told rightly whether a magnet has a net moment or is an antiferromagnet in 4 of 7, gave moments to 7 of 18 that have no magnetic order, and made weak magnets' moments several times too large. Its competing phases and elements may have used any of our builds. Put on one zero, their energies agreed within 0.13 meV per atom in nine of ten, but about one magnetic run in fifty ended in another state."}, "notes": ["The values with spin–orbit coupling rest on a further run, with no atom moved and the spins started along c. All the others leave it out.", "The polarisation is averaged over about 0.1 eV."], "caution": "Some of these results are doubtful; see the notes after them.", "values": {"magnetic_order": "ferromagnetic", "kind_of_order_is_decided_in_this_method": false, "net_moment_μB_per_formula_unit": 0.52, "magnetisation_T": 0.011, "spin_polarisation_at_fermi_level_percent": 17, "with_spin_orbit": {"net_spin_moment_μB_per_formula_unit": 0.41}, "without_it_on_the_same_k_points": {"net_spin_moment_μB_per_formula_unit": 0.35}, "list_of_orders": [{"order": "parallel spins", "energy_meV_per_magnetic_atom": 0}, {"order": "no moments", "energy_meV_per_magnetic_atom": 11.0}]}, "structure": {"cell": {"a": 9.245, "c": 22.005}, "sites": [["Ba", "6c", 0, 0, 0.2434], ["Ba", "18h", 0.1582, 0.8418, 0.0894], ["Pt", "9d", 0.5, 0, 0.5], ["Ag", "3b", 0, 0, 0.5]], "relaxed_in": "r²SCAN+rVV10", "starting_structure": "a calculated one from the Alexandria database"}, "ground_state": {"method": "r²SCAN+rVV10", "program": "dft", "energy_above_hull_meV_per_atom": 25}, "notes_on_the_results": {"notes": ["By their coarse meshes of k-points, the list's energies can be several meV off.", "The magnetic order is undecided, since no order with opposed spins was tried. The values are for parallel spins. The moment lies between the atoms. DFT often gives a metal weak moments that the real one lacks, so this one's may not be real.", "This is the lowest state found from two collinear starts. The list's distances and energies, per Pt, are from rougher runs with fewer k-points, on the structure relaxed from parallel spins. With the two compared states relaxed and with the full k-points, the best other state lies 2.4 meV per Pt higher. Most of the moment lies outside the spheres of the atoms that count as magnetic, so these energies aren't couplings between those atoms' spins.", "Its states at the Fermi level have no value with spin–orbit coupling, since the ground state and the further runs with it and without it don't all have the same net moment, which may or may not be the coupling's doing."]}}